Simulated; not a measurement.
{"formula": "C19H17NO2", "space_group": "P-1", "property": "band gap", "method": {"name": "HSE06, without phonons or spin–orbit coupling, but for the values that name the coupling", "program": "dft", "known_error": "In our tests on crystals of molecules or rare-gas atoms, HSE06's gap was 2 to 4.6 eV narrower than our G₀W₀'s and 3.8 narrower than one measured band gap, though 0.3 above one edge of absorption."}, "notes": ["Coordinates of k are in the reciprocal axes of the conventional cell."], "values": {"band_gap_eV": 4.61, "gap_type": "direct", "valence_top_at": "zone-boundary point k = (0.5, 0, 0)", "conduction_bottom_at": "zone-boundary point k = (0.5, 0, 0)", "least_direct_gap_eV": 4.61, "band_gap_with_spin_orbit_eV": 4.61}, "structure": {"cell": {"a": 8.077, "b": 8.491, "c": 10.333, "alpha": 90.22, "beta": 99.93, "gamma": 104.36}, "sites": [["C", "2i", -0.0007, 0.4267, 0.2355], ["C", "2i", 0.0168, 0.5428, 0.3355], ["C", "2i", 0.062, 0.1573, 0.2795], ["C", "2i", 0.0942, 0.3545, 0.6773], ["C", "2i", 0.1257, 0.5867, 0.8775], ["C", "2i", 0.1841, 0.9584, 0.167], ["C", "2i", 0.2165, 0.084, 0.2871], ["C", "2i", 0.2198, 0.3667, 0.7899], ["C", "2i", 0.2129, 0.0754, 0.0549], ["C", "2i", 0.2349, 0.4821, 0.8899], ["C", "2i", 0.2516, 0.0162, 0.4237], ["C", "2i", 0.2853, 0.3684, 0.2347], ["C", "2i", 0.3493, 0.1485, 0.5254], ["C", "2i", 0.346, 0.8958, 0.1795], ["C", "2i", 0.3657, 0.225, 0.2554], ["C", "2i", 0.3993, 0.1629, 0.1206], ["C", "2i", 0.4762, 0.2701, 0.4977], ["C", "2i", 0.4739, 0.0177, 0.1525], ["C", "2i", 0.4732, 0.7247, 0.6358], ["H", "2i", 0.0606, 0.8676, 0.1579], ["H", "2i", 0.0835, 0.2653, 0.5991], ["H", "2i", 0.1157, 0.5511, 0.4226], ["H", "2i", 0.1373, 0.6774, 0.955], ["H", "2i", 0.1292, 0.9514, 0.4513], ["H", "2i", 0.1243, 0.1549, 0.0393], ["H", "2i", 0.2081, 0.0122, 0.9618], ["H", "2i", 0.3073, 0.2874, 0.7997], ["H", "2i", 0.3165, 0.1388, 0.6229], ["H", "2i", 0.3318, 0.4918, 0.9783], ["H", "2i", 0.3282, 0.9272, 0.4184], ["H", "2i", 0.3551, 0.7775, 0.2139], ["H", "2i", 0.3906, 0.8085, 0.6419], ["H", "2i", 0.3895, 0.9785, 0.8363], ["H", "2i", 0.3974, 0.6039, 0.654], ["H", "2i", 0.4731, 0.2584, 0.0681], ["H", "2i", 0.4521, 0.6368, 0.4271], ["O", "2i", 0.0831, 0.911, 0.7042], ["O", "2i", 0.3563, 0.5049, 0.2088], ["N", "2i", 0.1123, 0.3204, 0.25]], "relaxed_in": "r²SCAN+rVV10", "starting_structure": "a measured one from the Crystallography Open Database"}, "ground_state": {"method": "r²SCAN+rVV10", "program": "dft", "energy_above_hull_meV_per_atom": 196, "band_gap_eV": 3.66, "magnetic_order": "none"}, "notes_on_the_results": {"notes": ["Spin–orbit coupling doesn't change the gap in r²SCAN on this structure, and so is taken not to change HSE06's."]}, "run_times": {"this_property": ["HSE06 single point with band energies (78 atoms, 12 k-points, bands at 6 k-points): 32 s on 32 vCPUs (Intel Xeon).", "r²SCAN single point, 2 runs (78 atoms): 15 s (18 k-points) and 18 s (72 k-points) on 16 vCPUs.", "r²SCAN single point with band energies, 3 runs (78 atoms, 18 k-points): from 11 s (bands at 24 k-points) to 41 s (bands at 66 k-points) on 16 vCPUs, summing to 72 s.", "r²SCAN+SOC single point with band energies (78 atoms, 18 k-points, with a search for the band edges over many further k-points): 26 s on 16 vCPUs (AMD EPYC).", "Together these used 52 vCPU-minutes.", "Of these, the runs added for a study of the band edges with spin–orbit coupling (methods run: r²SCAN, r²SCAN+SOC) used 35 vCPU-minutes.", "A calculation may also rest on runs that weren't added for it."]}}